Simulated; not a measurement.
{"material": "amorphous SiO₂/largely crystalline HfO₂ with an oxide layer of 75% Gd and 25% Sr", "family": "dipole layers between amorphous silica and largely crystalline hafnia", "design": {"dopant": "Sr", "codopant": "Gd", "share": 75}, "added_cations_1e14_per_cm2": {"Gd": 5.44, "Sr": 1.81}, "method": "Learned potentials made this structure. NEP89 quenched the two films, and PET-MAD relaxed them, and then, with every mass set to 25 u, melted the middle of the stack at 5000 K, held it at 3200 K for 4.5 ps, cooled it to 1400 K in 9 ps and then to 100 K, and relaxed it. r²SCAN in VASP at 420 eV (PAW, Γ point, dipole correction) then relaxed it for up to 12 steps, towards 0.12 eV/Å. Atoms tagged 0 stayed where the potentials put them, and those tagged 2 moved as one body. A threshold shift is the vacuum step of a blank, which is the same stack with a layer of HfO₂, less this stack's. The learned potential is poor for open 4f shells, so it melted Y in place of Gd, and only the DFT relaxation tells the two apart. There Gd is trivalent, with its 4f electrons held in the core, so their levels are left out of the gap. Our DFT code has no PAW file of Eu, Gd or Yb with 4f in the core, so VASP calculated these cells. The undoped ones are our DFT code's.", "check_against_measurements": "This method missed its check: for six elements, differences between mean shifts were 0.32 V off, where 0.25 was allowed and predicting no change gives 0.44. That supports a large change's direction, and not its size. The other quantities are unchecked. Measured with Gd alone, in other stacks: about −0.35 V from a cap of unknown dose, though +0.11 V without the gate's silicon overlayer (Caraveo-Frescas et al., Applied Physics Letters, 2012). Measured with Sr alone, in other stacks: the most negative of five caps of unknown dose (Kirsch et al., Applied Physics Letters, 2008), whose shifts were 0.25 to 0.6 V in size (Sivasubramani et al., VLSI Symposium 2007).", "limits": "There is no silicon channel, gate metal or fixed charge, and the layer was put at the interface by hand. The potentials have no explicit long-range electrostatics. PET-MAD's energies favour large dipoles more than r²SCAN's do, so it probably exaggerates differences between layers. The slab's free faces can set its gap. The melt's height is fixed by an assumed volume for each oxide, which the added thickness mostly repeats.", "note": "This is one small glass. Its step scatters from glass to glass by 0.6 to 1.2 V, depending on the layer, so only the mean of many is a prediction. A state's shares are of its weight inside VASP's PAW spheres, and another division would give other shares.", "zero_of_the_shifts": "The blank only adds HfO₂ to HfO₂, which should shift nothing, yet its vacuum step lies 0.26 ± 0.05 V from that of the stack with no layer, for an unknown cause. So the zero of these shifts is unsure by about that much, and those from the blank were mostly more negative than the measured ones.", "threshold_shift_of_all_cells_V": {"mean": -0.618, "standard_error": 0.074, "cells": 128, "mean_from_the_stack_with_no_layer": -0.353}, "r2SCAN": {"vacuum_step_hafnia_less_silica_eV": -0.337, "slab_gap_eV": 3.941, "highest_filled_state_shares": {"Si": 0.0, "O": 0.9, "Hf": 0.03, "Sr": 0.01, "Gd": 0.05}, "lowest_empty_state_shares": {"Si": 0.42, "O": 0.55, "Hf": 0.0, "Sr": 0.01, "Gd": 0.02}, "threshold_shift_V": -0.904, "largest_force_left_eV_per_angstrom": 0.095, "dopants": {"Gd": {"effective_coordination_number": 5.52, "oxygen_bond_angstrom": 2.323, "share_of_its_oxygens_on_Si": 0.41, "share_of_its_oxygens_on_Hf": 0.5}, "Sr": {"effective_coordination_number": 4.88, "oxygen_bond_angstrom": 2.576, "share_of_its_oxygens_on_Si": 0.45, "share_of_its_oxygens_on_Hf": 0.45}}, "Si_O_Si_bridges": 44, "oxygens_on_one_Si": 8, "O_O_bonds": 0}, "structure_from_the_learned_potentials": {"cell_angstrom": [10.5, 10.5, 29.0], "elements": "Si Si O O O O Si Si O Si Si Si O O Si O O O O O Si Si Si O Si Si O O Si Si O Si O O O O O Si Si O O O O O O O O O O O Si O Si O O O Si O O O Si O O O O O O O O Si Si O O O O O Hf Hf Hf O O O Hf O O O O O Hf O Hf O Hf O O O O Hf O O Hf O Hf Hf Hf O O Hf Hf O Hf O O O O O Hf O O O O O Hf Hf Hf O Hf O Hf O O O O O O Hf O O O O O Hf O Hf Sr O O O Gd O O Gd Gd O O O Gd Gd O Gd O O Sr", "tags": "1110111010001000001010101001111100010000111001100100101001011110011001011121111112121222212121211222122211121122221211122121211222111122222211211111111111111111111", "positions_angstrom": [[1.591, 0.116, 11.903], [7.932, 1.256, 9.1], [2.399, 5.814, 9.5], [2.651, 1.291, 7.108], [1.677, 9.048, 12.389], [8.299, 1.637, 12.91], [3.335, 9.162, 12.494], [8.625, 1.405, 5.999], [8.674, 6.799, 14.688], [2.862, 2.906, 7.039], [1.826, 6.92, 8.392], [10.411, 3.842, 5.949], [4.478, 5.534, 12.416], [6.499, 3.457, 7.272], [7.624, 4.631, 7.316], [4.256, 3.054, 6.118], [7.015, 5.874, 6.493], [8.949, 10.359, 5.576], [6.635, 9.661, 12.362], [7.37, 8.236, 5.451], [9.495, 1.811, 11.852], [3.783, 0.12, 7.146], [3.531, 4.625, 9.637], [3.461, 9.398, 6.115], [7.352, 8.349, 11.815], [7.291, 8.768, 8.657], [8.755, 1.414, 7.642], [10.23, 3.998, 14.367], [0.184, 4.43, 12.906], [6.656, 4.17, 9.782], [6.453, 9.307, 15.956], [6.122, 5.401, 12.547], [2.096, 7.242, 5.246], [6.136, 8.044, 7.767], [7.091, 1.838, 5.513], [5.686, 1.48, 14.652], [9.135, 4.276, 6.862], [0.604, 6.722, 5.733], [6.324, 7.329, 6.303], [3.176, 3.6, 8.498], [3.937, 3.254, 13.544], [0.275, 0.872, 12.329], [6.874, 2.497, 9.613], [7.843, 4.937, 8.88], [9.776, 2.42, 5.367], [7.4, 8.139, 10.163], [1.652, 8.321, 9.186], [1.421, 3.504, 6.532], [3.222, 7.095, 7.569], [6.781, 4.448, 11.382], [3.409, 7.758, 6.09], [8.639, 8.682, 7.698], [9.635, 7.126, 13.376], [4.869, 7.239, 5.582], [3.759, 8.829, 10.934], [10.0, 7.893, 5.468], [8.78, 8.806, 6.049], [1.856, 0.138, 10.298], [7.026, 10.352, 8.905], [5.168, 4.822, 9.457], [3.34, 4.329, 12.541], [8.882, 8.22, 12.419], [3.293, 3.78, 11.006], [5.224, 0.85, 6.922], [3.758, 9.966, 8.607], [1.83, 4.84, 12.92], [6.609, 6.975, 12.498], [0.204, 5.249, 5.112], [0.657, 6.54, 7.35], [2.761, 9.396, 9.736], [5.748, 2.313, 6.4], [9.008, 1.292, 10.334], [3.766, 2.222, 19.661], [6.276, 2.449, 20.211], [7.85, 2.469, 23.882], [3.163, 7.416, 18.946], [7.308, 5.959, 18.389], [4.912, 4.024, 19.75], [4.951, 7.906, 19.698], [8.859, 9.478, 19.662], [2.243, 8.93, 16.422], [2.6, 5.973, 23.876], [9.815, 7.739, 19.786], [10.292, 2.472, 23.825], [1.302, 0.727, 18.266], [7.852, 5.967, 23.877], [2.593, 9.472, 23.88], [10.246, 7.724, 21.868], [8.996, 7.721, 23.455], [7.006, 5.817, 16.45], [6.41, 9.468, 22.355], [0.935, 2.48, 20.211], [8.997, 0.718, 23.457], [0.849, 5.926, 20.154], [7.523, 4.215, 22.065], [4.372, 5.961, 15.385], [8.874, 0.838, 18.048], [3.744, 0.72, 23.455], [4.996, 0.719, 21.87], [7.525, 0.716, 22.069], [2.273, 2.598, 18.339], [4.996, 7.718, 21.868], [3.744, 7.722, 23.452], [3.746, 4.221, 23.456], [10.142, 0.749, 19.662], [0.656, 7.789, 18.295], [8.922, 2.505, 19.87], [1.16, 5.974, 22.349], [7.73, 9.499, 17.689], [6.234, 7.813, 18.247], [6.41, 5.968, 22.354], [7.524, 7.72, 22.067], [4.996, 4.219, 21.872], [10.247, 0.72, 21.869], [0.922, 9.478, 20.211], [10.293, 5.973, 23.822], [1.858, 5.933, 18.323], [6.095, 9.491, 20.319], [0.853, 4.075, 18.182], [2.274, 7.724, 22.061], [2.275, 0.723, 22.063], [1.354, 6.182, 16.441], [6.409, 2.466, 22.355], [7.633, 2.458, 18.22], [1.157, 9.473, 22.35], [7.654, 2.558, 16.149], [5.173, 0.722, 19.734], [10.288, 9.473, 23.824], [1.161, 2.472, 22.352], [2.599, 2.472, 23.881], [6.312, 0.741, 18.076], [8.682, 7.552, 17.879], [8.747, 5.967, 19.954], [6.12, 4.052, 18.199], [5.035, 9.468, 23.822], [8.997, 4.217, 23.452], [5.041, 2.468, 23.829], [5.042, 5.972, 23.828], [7.845, 9.469, 23.888], [2.275, 4.222, 22.065], [5.832, 5.964, 20.079], [9.996, 4.207, 19.712], [10.247, 4.218, 21.866], [2.083, 9.283, 18.389], [4.286, 0.067, 15.975], [3.314, 4.578, 18.719], [9.925, 5.809, 12.466], [6.573, 4.789, 13.976], [8.485, 4.485, 15.491], [3.467, 2.425, 16.749], [3.954, 9.83, 18.888], [6.219, 7.213, 15.056], [7.662, 0.674, 14.84], [0.488, 7.59, 14.137], [10.207, 3.296, 11.804], [8.705, 4.327, 17.967], [2.588, 7.065, 14.917], [10.228, 7.9, 16.204], [3.166, 0.366, 12.554], [4.953, 3.606, 15.459], [8.984, 9.672, 16.126], [4.005, 8.504, 13.769], [5.575, 1.448, 12.276]]}, "structure_after_r2SCAN": {"cell_angstrom": [10.5, 10.5, 29.0], "elements": "Si Si O O O O Si Si O Si Si Si O O Si O O O O O Si Si Si O Si Si O O Si Si O Si O O O O O Si Si O O O O O O O O O O O Si O Si O O O Si O O O Si O O O O O O O O Si Si O O O O O Hf Hf Hf O O O Hf O O O O O Hf O Hf O Hf O O O O Hf O O Hf O Hf Hf Hf O O Hf Hf O Hf O O O O O Hf O O O O O Hf Hf Hf O Hf O Hf O O O O O O Hf O O O O O Hf O Hf Sr O O O Gd O O Gd Gd O O O Gd Gd O Gd O O Sr", "tags": "1110111010001000001010101001111100010000111001100100101001011110011001011121111112121222212121211222122211121122221211122121211222111122222211211111111111111111111", "positions_angstrom": [[1.535, 0.035, 11.911], [7.936, 1.24, 9.09], [2.398, 5.818, 9.496], [2.651, 1.291, 7.108], [1.66, 8.947, 12.333], [8.244, 1.682, 12.793], [3.319, 9.097, 12.467], [8.625, 1.405, 5.999], [8.483, 6.643, 14.469], [2.862, 2.906, 7.039], [1.826, 6.92, 8.392], [10.411, 3.842, 5.949], [4.364, 5.539, 12.301], [6.499, 3.457, 7.272], [7.624, 4.631, 7.316], [4.256, 3.054, 6.118], [7.015, 5.874, 6.493], [8.949, 10.359, 5.576], [6.58, 9.662, 12.389], [7.37, 8.236, 5.451], [9.481, 1.764, 11.788], [3.783, 0.12, 7.146], [3.532, 4.63, 9.625], [3.461, 9.398, 6.115], [7.232, 8.335, 11.778], [7.291, 8.768, 8.657], [8.755, 1.414, 7.642], [10.172, 3.935, 14.188], [0.113, 4.381, 12.735], [6.646, 4.155, 9.744], [6.176, 9.23, 15.772], [6.006, 5.383, 12.453], [2.096, 7.242, 5.246], [6.136, 8.044, 7.767], [7.091, 1.838, 5.513], [5.451, 1.361, 14.439], [9.135, 4.276, 6.862], [0.604, 6.722, 5.733], [6.324, 7.329, 6.303], [3.176, 3.6, 8.498], [3.793, 3.24, 13.478], [0.212, 0.781, 12.331], [6.887, 2.487, 9.582], [7.843, 4.937, 8.88], [9.776, 2.42, 5.367], [7.306, 8.128, 10.138], [1.646, 8.329, 9.165], [1.421, 3.504, 6.532], [3.222, 7.095, 7.569], [6.72, 4.427, 11.332], [3.409, 7.758, 6.09], [8.639, 8.682, 7.698], [9.458, 6.983, 13.182], [4.869, 7.239, 5.582], [3.77, 8.821, 10.906], [10.0, 7.893, 5.468], [8.78, 8.806, 6.049], [1.848, 0.125, 10.311], [7.026, 10.352, 8.905], [5.162, 4.819, 9.408], [3.247, 4.323, 12.475], [8.776, 8.155, 12.283], [3.281, 3.724, 10.953], [5.224, 0.85, 6.922], [3.758, 9.966, 8.607], [1.737, 4.885, 12.772], [6.467, 6.962, 12.399], [0.204, 5.249, 5.112], [0.657, 6.54, 7.35], [2.754, 9.394, 9.727], [5.748, 2.313, 6.4], [9.038, 1.215, 10.28], [3.444, 2.06, 19.377], [5.943, 2.291, 19.916], [7.494, 2.309, 23.569], [2.836, 7.268, 18.682], [7.004, 5.815, 18.153], [4.574, 3.847, 19.455], [4.633, 7.747, 19.379], [8.559, 9.343, 19.386], [1.906, 8.782, 16.178], [2.244, 5.813, 23.563], [9.486, 7.586, 19.506], [9.936, 2.311, 23.512], [0.992, 0.572, 18.007], [7.496, 5.807, 23.564], [2.238, 9.312, 23.567], [9.89, 7.564, 21.556], [8.641, 7.56, 23.142], [6.777, 5.587, 16.233], [6.054, 9.308, 22.042], [0.607, 2.335, 19.919], [8.642, 0.558, 23.144], [0.51, 5.761, 19.875], [7.167, 4.055, 21.753], [4.152, 5.808, 15.279], [8.566, 0.701, 17.772], [3.388, 0.56, 23.142], [4.64, 0.558, 21.558], [7.169, 0.556, 21.756], [1.948, 2.449, 18.065], [4.641, 7.558, 21.555], [3.388, 7.561, 23.139], [3.39, 4.06, 23.144], [9.829, 0.602, 19.374], [0.356, 7.62, 18.053], [8.607, 2.336, 19.606], [0.805, 5.813, 22.036], [7.434, 9.39, 17.442], [5.865, 7.601, 17.894], [6.054, 5.807, 22.041], [7.168, 7.56, 21.754], [4.64, 4.059, 21.559], [9.892, 0.56, 21.556], [0.598, 9.327, 19.923], [9.937, 5.812, 23.509], [1.548, 5.772, 18.08], [5.772, 9.322, 20.001], [0.521, 3.926, 17.893], [1.918, 7.564, 21.748], [1.919, 0.563, 21.751], [1.106, 6.015, 16.198], [6.053, 2.306, 22.042], [7.308, 2.296, 17.982], [0.802, 9.313, 22.037], [7.34, 2.437, 15.929], [4.836, 0.56, 19.447], [9.932, 9.313, 23.512], [0.805, 2.312, 22.039], [2.243, 2.312, 23.568], [6.008, 0.594, 17.829], [8.342, 7.421, 17.647], [8.425, 5.821, 19.691], [5.745, 3.844, 17.873], [4.679, 9.308, 23.51], [8.641, 4.057, 23.14], [4.685, 2.308, 23.516], [4.687, 5.812, 23.515], [7.49, 9.309, 23.575], [1.919, 4.062, 21.753], [5.509, 5.794, 19.772], [9.676, 4.041, 19.434], [9.891, 4.058, 21.554], [1.769, 9.125, 18.137], [3.994, -0.023, 15.714], [2.98, 4.417, 18.461], [9.772, 5.695, 12.235], [6.402, 4.708, 13.849], [8.341, 4.305, 15.304], [3.186, 2.262, 16.55], [3.644, 9.665, 18.593], [5.961, 7.117, 14.97], [7.404, 0.471, 14.547], [0.303, 7.465, 13.912], [10.264, 3.204, 11.64], [8.371, 4.16, 17.767], [2.37, 6.907, 14.701], [9.985, 7.789, 15.968], [3.089, 0.294, 12.595], [4.87, 3.538, 15.464], [8.698, 9.534, 15.897], [3.964, 8.402, 13.728], [5.308, 1.589, 12.151]]}, "run_times": ["melt and quench of 2 cells with the learned potential PET-MAD, 64 runs (163 atoms): 2,127 to 6,183 s each on 4 vCPUs (AMD EPYC, Intel Xeon).", "r²SCAN relaxation in VASP, 128 runs (163 atoms): 764 to 6,133 s each on 16 vCPUs (AMD EPYC, Intel Xeon).", "HSE06 single point in VASP, 4 runs (163 atoms): 1,410 to 1,821 s each on 16 vCPUs (AMD EPYC, Intel Xeon)."]}